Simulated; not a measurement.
{"formula": "Sr2Pd2GaAl", "space_group": "Ibam", "property": "plasma frequency and Fermi velocity", "method": {"name": "r²SCAN", "program": "The DFT code and BoltzTraP2 26.3.1", "known_error": "In our tests on 28 metals, its plasma frequencies missed the measured ones by 13% in the median and were mostly too high, most of all in the magnets Fe and FeSn, at 1.7 and 2.6 times the measured."}, "notes": ["BoltzTraP2 interpolated the bands from 2293 irreducible k-points. The sums over the Fermi surface are at 300 K, without spin–orbit coupling. The plasma frequency is Drude's, unscreened. All electrons are taken to have one mean free path λ, which isn't calculated. Correlations that make electrons heavier are left out."], "values": {"plasma_frequency_eV": 4.6, "rms_fermi_velocity_1e5_m_per_s": 5.91, "resistivity_times_mean_free_path_1e-16_ohm_m2": 14.7, "lowest_plasma_frequency_eV": 2.29, "highest_plasma_frequency_eV": 5.41, "resistivity_times_mean_free_path_along_best_axis_1e-16_ohm_m2": 10.8, "resistivity_times_mean_free_path_along_worst_axis_1e-16_ohm_m2": 46.8}, "structure": {"cell": {"a": 6.252, "b": 14.788, "c": 6.268}, "sites": [["Sr", "8j", 0.2447, 0.1677, 0], ["Pd", "8j", 0.2439, 0.4122, 0], ["Ga", "4a", 0, 0, 0.25], ["Al", "4b", 0.5, 0, 0.25]], "relaxed_in": "r²SCAN", "starting_structure": "a calculated one from the Alexandria database"}, "ground_state": {"method": "r²SCAN", "program": "dft", "energy_above_hull_meV_per_atom": 72, "magnetic_order": "none"}, "notes_on_the_results": {"notes": ["The plasma frequency is 5.41 eV along a, 5.38 along c and 2.29 along b, with a root mean square of 4.60. On their own k-mesh, these sums have 0.56 states per eV and atom at the Fermi level.", "The resistivity times λ is 10.8 × 10⁻¹⁶ Ω m² along a, 11.0 along c and 46.8 along b, with a harmonic mean of 14.7."]}, "run_times": {"this_property": ["r²SCAN single point with band energies, 10 runs (12 atoms, 147 k-points): from 10 s (bands at 54 k-points) to 47 s (bands at 1,146 k-points) on 16 vCPUs (AMD EPYC), summing to 5.3 min.", "BoltzTraP2, band interpolation and Boltzmann transport, 5 runs (12 atoms, 6 bands): from 3 s (54 irreducible k-points) to 29 s (2,293 irreducible k-points) on 4 vCPUs (AMD EPYC), summing to 46 s.", "Together these used 88 vCPU-minutes."]}}